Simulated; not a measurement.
{"formula": "Ni9In2Sb", "space_group": "P4/mmm", "property": "Bader charges", "method": {"name": "r²SCAN, with Bader's analysis of the density", "program": "our DFT code", "known_error": "In our tests on over 100 crystals, our DFT code's and VASP's mean charges of an element differed by 0.01 e in the median, and by about 0.3 e at most, in perchlorates, where our DFT code's match a calculation with all the electrons."}, "notes": ["Sites are numbered by element in the order of the structure's list, and are given only where an element's atoms differ by 0.05 e or more.", "A Bader charge is not an oxidation state: in a salt it's usually smaller, and in an alloy it also counts how the atoms share the space.", "Our own script averages the atoms' charges, and gives any maximum of the density on a bond between two like atoms of a non-metal or metalloid to those atoms.", "Electrons between the atoms, as in an electride, count as an atom's unless the density has a maximum there.", "The values leave out spin–orbit coupling."], "caution": "The crystal's structure or ground state is in some doubt; see the notes after the results.", "values": {"mean_charges_e": {"Ni": -0.16, "In": 0.54, "Sb": 0.35}, "charges_of_unlike_sites_e": {"Ni1": -0.13, "Ni2": -0.17, "Ni3": -0.17, "Ni4": -0.15}, "mean_basin_volumes_Å3": {"Ni": 11.9, "In": 14.1, "Sb": 16.0}}, "structure": {"cell": {"a": 3.691, "c": 11.095}, "sites": [["Ni", "1a", 0, 0, 0], ["Ni", "2e", 0, 0.5, 0.5], ["Ni", "2g", 0, 0, 0.3317], ["Ni", "4i", 0, 0.5, 0.1643], ["In", "2h", 0.5, 0.5, 0.3336], ["Sb", "1c", 0.5, 0.5, 0]], "relaxed_in": "r²SCAN", "starting_structure": "a calculated one from the Alexandria database"}, "ground_state": {"method": "r²SCAN", "program": "our DFT code", "energy_above_hull_meV_per_atom": 50, "magnetic_order": "antiferromagnetic", "kind_of_order_is_decided_in_this_method": false}, "notes_on_the_results": {"notes": ["The remaining notes are on the crystal's structure and ground state.", "The magnetic order is undecided, since the lowest states are too close to rank with confidence. DFT often gives a metal weak moments that the real one lacks, so this one's may not be real."]}, "run_times": {"this_property": ["Our DFT code, r²SCAN single point with Bader charges (24 atoms, 392 k-points, spin-polarised): 3.0 min on 16 vCPUs (AMD EPYC)."]}}